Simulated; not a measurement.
{"formula": "BaIrSb2", "space_group": "Cmcm", "property": "plasma frequency and Fermi velocity", "method": {"name": "r²SCAN+rVV10", "program": "The DFT code and BoltzTraP2 26.3.1", "known_error": "In our tests on 28 metals, its plasma frequencies missed the measured ones by 13% in the median and were mostly too high, most of all in the magnets Fe and FeSn, at 1.7 and 2.6 times the measured."}, "notes": ["BoltzTraP2 interpolated the bands from 1120 irreducible k-points. The sums over the Fermi surface are at 300 K, without spin–orbit coupling. The plasma frequency is Drude's, unscreened. All electrons are taken to have one mean free path λ, which isn't calculated. Correlations that make electrons heavier are left out."], "structure": {"cell": {"a": 4.841, "b": 18.504, "c": 4.83}, "sites": [["Ba", "4c", 0, 0.1071, 0.25], ["Ir", "4c", 0, 0.3112, 0.25], ["Sb", "4c", 0, 0.4516, 0.25], ["Sb", "4c", 0, 0.7503, 0.25]], "relaxed_in": "r²SCAN+rVV10", "starting_structure": "a calculated one from the Open Quantum Materials Database"}, "values": {"plasma_frequency_eV": 3.54, "rms_fermi_velocity_1e5_m_per_s": 5.98, "resistivity_times_mean_free_path_1e-16_ohm_m2": 24.6, "lowest_plasma_frequency_eV": 2.72, "highest_plasma_frequency_eV": 4.52, "resistivity_times_mean_free_path_along_best_axis_1e-16_ohm_m2": 16.4, "resistivity_times_mean_free_path_along_worst_axis_1e-16_ohm_m2": 37.1}, "ground_state": {"method": "r²SCAN+rVV10", "program": "dft", "energy_above_hull_meV_per_atom": 0, "magnetic_order": "none"}, "notes_on_the_results": {"notes": ["The plasma frequency is 4.52 eV along a, 3.13 along c and 2.72 along b, with a root mean square of 3.54. On their own k-mesh, these sums have 0.36 states per eV and atom at the Fermi level.", "The resistivity times λ is 16.4 × 10⁻¹⁶ Ω m² along a, 29.6 along c and 37.1 along b, with a harmonic mean of 24.6."]}, "run_times": {"this_property": ["r²SCAN+rVV10 single point with band energies, 7 runs (8 atoms, 224 k-points): from 10 s (bands at 79 k-points) to 36 s (bands at 1,120 k-points) on 16 vCPUs (AMD EPYC), summing to 2.4 min.", "BoltzTraP2, band interpolation and Boltzmann transport, 4 runs (8 atoms): from 3 s (5 bands, 79 irreducible k-points) to 10 s (6 bands, 1,120 irreducible k-points) on 4 vCPUs (AMD EPYC), summing to 21 s.", "Together these used 39 vCPU-minutes."]}}